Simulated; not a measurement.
{"formula": "Sr2GdRuO6", "space_group": "I4/m", "property": "infrared spectrum", "method": {"name": "r²SCAN, from the harmonic vibrations at Γ and the Born charges, with those charges from Berry phases, and with the electronic permittivity in HSE06", "program": "dft", "known_error": "In our tests of r²SCAN on 200 measured infrared and Raman lines of 41 crystals, half of the frequencies were within 1.6% and nine in ten within 7%, soft ones worst, but no intensity was compared with a measurement; none of those tests was on a magnet."}, "notes": ["In our tests HSE06's electronic permittivity was 5% below the measured one in MnO, and 7 to 25% below PBEsol+U's in four oxides.", "By symmetry, the optical modes are 3Ag + 3Bg + 3Eg, seen in Raman spectra alone; 4Au + 5Eu, seen in infrared spectra alone; and Bu, seen in neither.", "Only a few kinds of bond are examined in naming a mode's motion, so it may also stretch others.", "An imaginary frequency means that in r²SCAN the crystal would distort along that vibration.", "The lines are at their harmonic, transverse frequencies, and a negative one is imaginary. Stability away from Γ wasn't calculated. Intensities are areas, averaged over directions and for a mole of the formula as it's written. A relative one has the largest as 100, and is null where symmetry forbids the line. Brackets give the direction of the field that is absorbed. Only the main shares of the kinetic energy are given.", "The remaining notes are on the crystal's structure and ground state.", "A real form can lie above another if it is made at high pressure or temperature. DFT can also misrank two forms, as r²SCAN puts rutile above anatase, and hcp Co above bcc.", "r²SCAN can choose the wrong magnetic order, or give one to a crystal that really has none."], "caution": "The crystal's structure or ground state is in some doubt; see the notes after the results.", "values": {"infrared_active_lines": 9, "strongest_line_cm-1": null, "as_calculated_for_the_unstable_structure": {"strongest_line_cm-1": 523, "its_intensity_km_per_mol": 5106, "total_intensity_km_per_mol": 13225, "highest_polar_longitudinal_frequency_cm-1": 754, "lines": [{"frequency_cm-1": -79, "symmetry": "Eg", "relative_intensity": null, "raman_active": true, "kinetic_energy": "O 85%", "motion": "turns RuO₆ groups"}, {"frequency_cm-1": 105, "symmetry": "Eu (⊥ c)", "relative_intensity": 14, "raman_active": false, "kinetic_energy": "Sr 64%, O 19%"}, {"frequency_cm-1": 129, "symmetry": "Eg", "relative_intensity": null, "raman_active": true, "kinetic_energy": "Sr 84%, O 16%"}, {"frequency_cm-1": 134, "symmetry": "Bg", "relative_intensity": null, "raman_active": true, "kinetic_energy": "Sr 100%"}, {"frequency_cm-1": 146, "symmetry": "Au (∥ c)", "relative_intensity": 3, "raman_active": false, "kinetic_energy": "Sr 66%, Gd 20%"}, {"frequency_cm-1": 181, "symmetry": "Eu (⊥ c)", "relative_intensity": 25, "raman_active": false, "kinetic_energy": "Gd 58%, O 31%"}, {"frequency_cm-1": 207, "symmetry": "Au (∥ c)", "relative_intensity": 18, "raman_active": false, "kinetic_energy": "Gd 48%, O 37%"}, {"frequency_cm-1": 239, "symmetry": "Ag", "relative_intensity": null, "raman_active": true, "kinetic_energy": "O 100%", "motion": "turns RuO₆ groups"}, {"frequency_cm-1": 251, "symmetry": "Eu (⊥ c)", "relative_intensity": 2, "raman_active": false, "kinetic_energy": "O 95%", "motion": "bends RuO₆ groups"}, {"frequency_cm-1": 289, "symmetry": "Bu", "relative_intensity": null, "raman_active": false, "kinetic_energy": "O 100%", "motion": "bends RuO₆ groups"}, {"frequency_cm-1": 349, "symmetry": "Eu (⊥ c)", "relative_intensity": 30, "raman_active": false, "kinetic_energy": "Ru 51%, O 45%", "motion": "bends RuO₆ groups"}, {"frequency_cm-1": 350, "symmetry": "Au (∥ c)", "relative_intensity": 19, "raman_active": false, "kinetic_energy": "Ru 52%, O 46%", "motion": "bends RuO₆ groups"}, {"frequency_cm-1": 372, "symmetry": "Eg", "relative_intensity": null, "raman_active": true, "kinetic_energy": "O 99%", "motion": "bends RuO₆ groups"}, {"frequency_cm-1": 395, "symmetry": "Bg", "relative_intensity": null, "raman_active": true, "kinetic_energy": "O 100%", "motion": "bends RuO₆ groups"}, {"frequency_cm-1": 523, "symmetry": "Eu (⊥ c)", "relative_intensity": 100, "raman_active": false, "kinetic_energy": "O 93%", "motion": "stretches Ru–O antisymmetrically"}, {"frequency_cm-1": 554, "symmetry": "Au (∥ c)", "relative_intensity": 49, "raman_active": false, "kinetic_energy": "O 94%", "motion": "stretches Ru–O antisymmetrically"}, {"frequency_cm-1": 576, "symmetry": "Ag", "relative_intensity": null, "raman_active": true, "kinetic_energy": "O 100%", "motion": "stretches Ru–O antisymmetrically"}, {"frequency_cm-1": 577, "symmetry": "Bg", "relative_intensity": null, "raman_active": true, "kinetic_energy": "O 100%", "motion": "stretches Ru–O antisymmetrically"}, {"frequency_cm-1": 766, "symmetry": "Ag", "relative_intensity": null, "raman_active": true, "kinetic_energy": "O 100%", "motion": "stretches Ru–O symmetrically"}]}}, "structure": {"cell": {"a": 5.773, "c": 8.365}, "sites": [["Sr", "4d", 0, 0.5, 0.25], ["Gd", "2a", 0, 0, 0], ["Ru", "2b", 0, 0, 0.5], ["O", "4e", 0, 0, 0.2665], ["O", "8h", 0.2095, 0.3278, 0]], "relaxed_in": "r²SCAN", "starting_structure": "a calculated one from the Materials Project"}, "ground_state": {"method": "r²SCAN", "program": "dft", "energy_above_hull_meV_per_atom": 12, "magnetic_order": "antiferromagnetic"}, "notes_on_the_results": {"notes": ["No line or strength counts as a value, since the structure is unstable.", "The Born charges, as means over directions and each element's atoms, are 2.51 for Sr, 5.25 for Gd, 6.40 for Ru and −2.78 for O. A line's dipole needn't follow from the mean Born charges, since their principal values run from −5.01 to −1.61 for O.", "The remaining notes are on the crystal's structure and ground state.", "The crystal lies 12 meV per atom above another structure of this formula, one from the Materials Project in space group P2_1/c.", "Without a U, the gap in r²SCAN of a compound with moments on an open d shell can be several times too narrow.", "The ground state leaves out spin–orbit coupling, which is strong on Ru, and can change or remove the moments, and with them the order and any gap."]}, "run_times": {"this_property": ["r²SCAN finite-difference Γ-point phonons with their ground state (20 atoms, 96 k-points, spin-polarised): 8.0 min on 16 vCPUs (Intel Xeon).", "r²SCAN single point with Berry-phase polarisation, 14 runs (20 atoms, 245 k-points, spin-polarised): 19 s to 2.3 min each on 16 vCPUs (Intel Xeon), summing to 16 min.", "HSE06 single point (20 atoms, 36 k-points, spin-polarised): 40 s on 16 vCPUs (Intel Xeon).", "HSE06 DFPT permittivity and Born charges with their ground state (20 atoms, 36 k-points, further k-points of its own for the field's response, spin-polarised): 4.3 min on 32 vCPUs (Intel Xeon).", "Together these used 8.9 vCPU-hours."]}}